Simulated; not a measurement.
{"formula": "KCuScS3", "space_group": "P2_1/m", "property": "plasma frequency and Fermi velocity", "method": {"name": "r²SCAN", "program": "The DFT code and BoltzTraP2 26.3.1", "known_error": "In our tests on 28 metals, its plasma frequencies missed the measured ones by 13% in the median and were mostly too high, most of all in the magnets Fe and FeSn, at 1.7 and 2.6 times the measured."}, "notes": ["BoltzTraP2 interpolated the bands from 1570 irreducible k-points. The sums over the Fermi surface are at 300 K, without spin–orbit coupling. The plasma frequency is Drude's, unscreened. All electrons are taken to have one mean free path λ, which isn't calculated. Correlations that make electrons heavier are left out."], "structure": {"cell": {"a": 8.507, "b": 3.749, "c": 9.1, "beta": 110.28}, "sites": [["K", "2e", 0.2085, 0.25, 0.2372], ["Cu", "2e", 0.0834, 0.25, 0.6031], ["Sc", "2e", 0.6709, 0.25, 0.1395], ["S", "2e", 0.1212, 0.25, 0.8623], ["S", "2e", 0.5313, 0.25, 0.8427], ["S", "2e", 0.8005, 0.25, 0.4584]], "relaxed_in": "r²SCAN", "starting_structure": "a calculated one from the Alexandria database"}, "values": {"plasma_frequency_eV": 1.74, "rms_fermi_velocity_1e5_m_per_s": 2.2, "resistivity_times_mean_free_path_1e-16_ohm_m2": 38.6, "lowest_plasma_frequency_eV": 0.73, "highest_plasma_frequency_eV": 2.58, "resistivity_times_mean_free_path_along_best_axis_1e-16_ohm_m2": 18.7, "resistivity_times_mean_free_path_along_worst_axis_1e-16_ohm_m2": 157}, "ground_state": {"method": "r²SCAN", "program": "dft", "energy_above_hull_meV_per_atom": 48, "magnetic_order": "none"}, "notes_on_the_results": {"notes": ["The plasma frequency is 2.58 eV along b, 1.37 at 16° from the normal to the ab plane and 0.73 at 16° from a, with a root mean square of 1.74. On their own k-mesh, these sums have 0.54 states per eV and atom at the Fermi level.", "The resistivity times λ is 18.7 × 10⁻¹⁶ Ω m² along b, 56.0 at 12° from the normal to the ab plane and 157 at 12° from a, with a harmonic mean of 38.6."]}, "run_times": {"this_property": ["r²SCAN single point with band energies, 8 runs (12 atoms, 168 k-points): from 7 s (bands at 80 k-points) to 39 s (bands at 574 k-points) on 16 vCPUs (Intel Xeon), summing to 3.5 min.", "BoltzTraP2, band interpolation and Boltzmann transport, 4 runs (12 atoms, 7 bands): from 3 s (80 irreducible k-points) to 13 s (1,570 irreducible k-points) on 4 vCPUs (AMD EPYC), summing to 23 s.", "Together these used 58 vCPU-minutes."]}}